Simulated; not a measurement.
{"subject": "Diffusion of one W adatom on Ta(110) with W in a quarter of its top layer", "series": ["Adatoms on Ta(110) with W in a quarter of its top layer, in which the adatom changes", "W adatoms on Ta(110), with a solute in a quarter of its top layer, in which the solute changes"], "substrate": "The cell has Ta₆₀W₄ and one adatom, in 11.41 × 11.41 Å at 109°, and is 22.5 Å high. It was cut from the bcc crystal (a = 3.294 Å in r²SCAN+rVV10), with close-packed rows along x, and its lowest 32 atoms are held. The added element's arrangement is a chosen model, p(2×2), and wasn't compared with others, such as mixed, clustered or misfitted ones. The clean slab was relaxed in each semilocal method, also from one random shake, which found nothing lower by over 0.02 eV. No other reconstruction was tried, whatever the real face does.", "method": {"r²SCAN+rVV10": "Plane-wave PAW in the DFT code, with a cutoff of 450 eV (the middle of a smooth one), 3 × 3 k-points centred on Γ, Gaussian smearing of 0.15 eV extrapolated to zero, and a dipole correction. Spin is collinear, with a free moment. Each site and saddle is converged to 0.03 eV/Å on DFT's own forces, and each saddle's DFT curvature along its path is negative or nearly zero, unless a doubt says otherwise. Forces had an SCF tolerance of 1e-6 eV an atom, which is looser than the default. Each energy had the default, and the program's search for lower electronic states.", "PBEsol": "Converged in the same way at its own lattice constant (-0.4%), with a cutoff of 420 eV. Its points began at r²SCAN+rVV10's, and it had no search of its own for other sites or paths.", "RPBE": "Converged in the same way at its own lattice constant (+1.4%), with a cutoff of 420 eV. Its points began at r²SCAN+rVV10's, and it had no search of its own for other sites or paths.", "search": "The learned potential PET-MAD-S v1.6.0 and then PET-OMat-S v1.0.0, corrected to this case's 22 r²SCAN+rVV10 points, proposed the structures. From 13 unlike places it found 2 sites and traced 5 paths between sites, and 2 exchanges with one surface atom, of which DFT followed the lowest if it came within about 0.6 eV of the hops. Every energy here is DFT's, but which sites a saddle joins, and the stability of each point in other directions, rest on that corrected potential. An exchange that DFT didn't follow can still end far below the adatom's lowest site.", "left_out": "The energies have no zero-point or thermal part, and no spin–orbit coupling. The cell is neutral, and the surface has no defects but those named."}, "known_errors": ["No measurement on a strained, capped, alloyed or partly covered metal was compared. Against 87 measured barriers on flat faces, mostly of metals, r²SCAN+rVV10's median error is 26% (0.08 eV), more often too high than too low, which misses our mark of 20%. Between cases that share an adatom or a substrate and differ by over 0.1 eV, it has the right order in 169 of 186 pairs, with a mean error of 47% of the mean difference. The measurements have errors too, and those of different laboratories sometimes differ severalfold. On the 67 that all three have, the median errors are 25% in r²SCAN+rVV10, 26% in PBEsol and 19% in RPBE.", "Against 26 measured adsorption energies of metal atoms, nearly all on metals, r²SCAN+rVV10's median error is 26% (0.53 eV; always guessing the measured median gives 15%), and it binds too strongly in 21. That misses our mark of 10%.", "A harder search from other starts, begun on another potential, was made for 24 random cases of this sort. It changed none of 31 barriers by over 0.03 eV, and 2 more had a value in only one of the searches. Rearranged structures are only met by chance, and it met one over 0.1 eV below the usual search's lowest in 1 of those cases. In one its lowest site was 1.6 eV (20%) higher.", "In 15 random cases on flat metals, two more layers with a finer k-mesh and more vacuum changed barriers by a mean of 0.01 eV (2% of their mean size) and at most 0.03 eV, and adsorption energies by a mean of 0.04 eV (1% or less of their mean size) and at most 0.14 eV. In 1 case the larger cell gave no barrier. In one more the two cells' lowest sites were unlike structures, 2.8 eV apart.", "In 11 random cases on flat metals, a wider cell changed barriers by a mean of 0.01 eV (3% of their mean size) and at most 0.07 eV, and adsorption energies by a mean of 0.04 eV (1% of their mean size) and at most 0.11 eV. In one more the two cells' lowest sites were unlike structures, 1.1 eV apart."], "meanings": "An adsorption energy is from the clean slab and the free atom, and is negative where the atom binds. A barrier for hopping is the highest saddle on the lowest route that was found from the adatom's lowest site to a copy of it, less that site's energy. A structure counts as rearranged, and not as a site, if an atom of the slab has left its place, or if the adatom lies over 2 Å below where it would touch the slab from above (by covalent radii).", "energies_eV": {"barrier for hopping, in the easiest direction": {"r²SCAN+rVV10": 1.467, "PBEsol": 1.423, "RPBE": 1.387}, "adsorption energy": {"r²SCAN+rVV10": -6.861, "PBEsol": -7.627, "RPBE": -6.422}}, "agreement_between_methods": ["The barrier for hopping spans 0.080 eV among these 3 methods, or 6% of their mean size.", "The adsorption energy spans 1.205 eV among these 3 methods, or 17% of their mean size.", "They agree on the sign of each energy that more than one of them gives."], "rates_per_second": {"about": "At 25, 100, 250 and 400 °C, for crossing one copy of that saddle from the site that its barrier counts from, by transition-state theory with no tunnelling or recrossing. Every method takes r²SCAN+rVV10's prefactors, which treat the adatom alone, on a held slab, as a quantum harmonic oscillator. The prefactors haven't been checked against measurements, and an error of 0.1 eV in a barrier changes a rate 49-fold at 25 °C and 5.6-fold at 400 °C.", "hopping, in the easiest direction": {"prefactor": "2.5e12, 2.5e12, 2.4e12, 2.4e12 (from vibrations of 2.1, 3.4 and 5.3 THz at the site, and 3.1 and 4.9 THz across the saddle)", "r²SCAN+rVV10": "3.9e-13, 3.8e-8, 1.8e-2, 2.5e1", "PBEsol": "2.2e-12, 1.5e-7, 4.8e-2, 5.4e1", "RPBE": "8.9e-12, 4.5e-7, 1.1e-1, 1.0e2", "fastest_over_slowest": "23, 12, 5.9, 4"}}, "routes_in_r²SCAN+rVV10": {"barrier for hopping, in the easiest direction": "Routes of this height span the whole plane. On the corrected potential one of them has 2 moves, of 2.5 and 3.2 Å, and advances by (5.7, 0.0) Å."}, "sites_and_saddles_in_r²SCAN+rVV10": {"lowest site": {"place": "a long bridge (the lattice's own site)", "nearest_neighbours_A": "1 W at 2.41, 1 Ta at 2.51, 2 Ta at 2.78", "height_over_the_clean_slab's_outermost_atom_A": 1.65, "most_displaced_atom_of_the_slab": "Ta, by 0.12 Å", "adatom's_Bader_charge_e": -0.55, "adatom's_Hirshfeld_moment_muB": 0.0, "change_in_the_work_function_eV": -0.36, "atoms_around_the_adatom_A": "W 0.00 0.00 0.00; W -0.92 -1.31 -1.80; Ta 1.06 1.50 -1.71; Ta -1.82 1.44 -1.54; Ta 1.96 -1.23 -1.54; Ta 0.07 0.09 -3.95"}, "saddle of the hop": {"energy_over_the_lowest_site_eV": 1.467, "place": "a short bridge", "nearest_neighbours_A": "1 Ta at 2.42, 1 Ta at 2.43", "height_over_the_clean_slab's_outermost_atom_A": 1.81, "most_displaced_atom_of_the_slab": "W, by 0.19 Å", "adatom's_Bader_charge_e": -0.49, "adatom's_Hirshfeld_moment_muB": 0.42, "cell's_moment_muB": 0.29, "change_in_the_work_function_eV": -0.36, "adatom's_rough_share_of_the_motion_along_the_path": 0.89, "atoms_around_the_adatom_A": "W 0.00 0.00 0.00; Ta -0.32 1.46 -1.90; Ta 0.67 -1.42 -1.86; Ta -2.12 -1.25 -1.70; W 2.46 1.26 -1.79; W -3.19 1.39 -1.89; Ta 3.55 -1.36 -1.79"}, "other site 1": {"energy_over_the_lowest_site_eV": 0.383, "place": "0.3 Å from a long bridge (the lattice's own site)", "nearest_neighbours_A": "2 Ta at 2.50, 1 W at 2.56, 1 Ta at 2.98", "height_over_the_clean_slab's_outermost_atom_A": 1.65, "most_displaced_atom_of_the_slab": "Ta, by 0.15 Å", "adatom's_Bader_charge_e": -0.53, "adatom's_Hirshfeld_moment_muB": 0.0, "change_in_the_work_function_eV": -0.35, "atoms_around_the_adatom_A": "W 0.00 0.00 0.00; Ta -0.76 -1.65 -1.72; Ta 1.30 1.27 -1.72; W -1.61 1.14 -1.64; Ta 2.08 -1.47 -1.54; Ta 0.27 -0.19 -3.95"}}, "clean_surface": {"work_function_eV": {"r²SCAN+rVV10": 4.92, "PBEsol": 4.82, "RPBE": 4.59}, "top_layer's_d_band_centre_from_the_Fermi_level_eV": {"r²SCAN+rVV10": {"Ta": 1.19, "W": 0.55}}}, "free_atom": {"moment_muB": {"r²SCAN+rVV10": 6.0, "PBEsol": 6.0, "RPBE": 6.0}, "note": "Each is that method's lowest state, while the real atom has 4 unpaired electrons (by ASE's table)."}, "run_times": ["r²SCAN+rVV10 relaxation of a bulk metal in the DFT code (1 atoms): 12 s on 8 vCPUs (AMD EPYC).", "r²SCAN+rVV10 relaxation of a clean slab (64 atoms): 1,419 s on 16 vCPUs (AMD EPYC).", "search for sites and paths on the learned potential PET-MAD-S v1.6.0 (65 atoms): 279 s on 8 vCPUs (Intel Xeon).", "r²SCAN+rVV10 single points that steer the search in the DFT code, 8 runs (65 atoms): 403 to 1,390 s each on 16 vCPUs (AMD EPYC, AMD EPYC 9755, Intel Xeon, Intel Xeon 6975P-C, Intel Xeon Platinum 8488C).", "search for sites and paths on the learned potential PET-OMat-S v1.0.0, corrected to the DFT points so far, 4 runs (65 atoms): 92 to 270 s each on 8 vCPUs (AMD EPYC).", "r²SCAN+rVV10 points that settle a minimum, and its search for lower states, in the DFT code, 2 runs (65 atoms): 2,368 to 2,587 s each on 16 vCPUs (Intel Xeon).", "r²SCAN+rVV10 points that settle a saddle, and its search for lower states, in the DFT code (65 atoms): 5,906 s on 16 vCPUs (Intel Xeon).", "r²SCAN+rVV10 single point of a clean slab, with the search for lower states, in the DFT code (64 atoms): 2,317 s on 16 vCPUs (AMD EPYC).", "r²SCAN+rVV10 states of a free atom in the DFT code (1 atoms): 31 s on 8 vCPUs (AMD EPYC).", "r²SCAN+rVV10 single points for the adatom's vibrations in the DFT code, 2 runs (65 atoms): 649 to 2,979 s each on 16 vCPUs (AMD EPYC 9755).", "PBEsol relaxation of a bulk metal in the DFT code (1 atoms): 8 s on 8 vCPUs (AMD EPYC).", "PBEsol relaxation of a clean slab, 2 runs (64 atoms): 67 to 487 s each on 16 vCPUs (AMD EPYC, Intel Xeon 6975P-C).", "PBEsol single point of a clean slab, with the search for lower states, in the DFT code (64 atoms): 642 s on 16 vCPUs (AMD EPYC).", "PBEsol states of a free atom in the DFT code (1 atoms): 13 s on 8 vCPUs (AMD EPYC).", "PBEsol points that settle a minimum, and its search for lower states, in the DFT code (65 atoms): 1,724 s on 16 vCPUs (Intel Xeon).", "PBEsol points that settle a saddle, and its search for lower states, in the DFT code (65 atoms): 824 s on 16 vCPUs (AMD EPYC).", "RPBE relaxation of a bulk metal in the DFT code (1 atoms): 9 s on 8 vCPUs (AMD EPYC).", "RPBE relaxation of a clean slab, 2 runs (64 atoms): 97 to 1,109 s each on 16 vCPUs (AMD EPYC 9755, Intel Xeon).", "RPBE single point of a clean slab, with the search for lower states, in the DFT code (64 atoms): 647 s on 16 vCPUs (AMD EPYC).", "RPBE states of a free atom in the DFT code (1 atoms): 13 s on 8 vCPUs (AMD EPYC).", "RPBE points that settle a minimum, and its search for lower states, in the DFT code (65 atoms): 1,059 s on 16 vCPUs (Intel Xeon).", "RPBE points that settle a saddle, and its search for lower states, in the DFT code (65 atoms): 2,841 s on 16 vCPUs (Intel Xeon)."]}